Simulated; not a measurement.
{"material": "MoP on 4H-SiC(0001)", "family": "contacts to silicon carbide", "design": {"semiconductor": "4H-SiC", "face": "(0001)", "contact": "MoP"}, "name": "MoP on 4H-SiC(0001)", "semiconductor": "4H-SiC", "semiconductor_face": "(0001)", "contact": "MoP", "contact_structure": "relaxed from COD 1539074", "contact_space_group": "P-6m2", "spin": "none, so any magnetic order is left out", "terminating_element": null, "segregated_element": null, "method": "Periodic cells of alternating semiconductor and contact, each with two interfaces and its own orientation of the contact, which takes the strain. The learned potential PET-MAD chose each cell's endings and arrangement. Our DFT code then relaxed all but the semiconductor's middle in r²SCAN (PAW, 480 eV). A barrier joins r²SCAN's Fermi level to the bulk's HSE06 band edges through the electrostatic potential in that middle, with spin–orbit coupling in the valence edge. It is the named face's, and the interface energy is the mean of that face's and the opposite one's. The interface energy is against the bulk semiconductor and the strained contact, whose strain energy is the learned potential's, at the chemical potentials given, which are in the middle of any range that is left free, and against the pure element for any added atoms. That with no reservoir has each cell at the potentials that favour it least, of those that the two crystals allow. A relaxation has settled once its forces are under 0.12 eV/Å and the next step promises under 0.03 eV, or once they are under 0.35 eV/Å and two steps have gained under 0.03 eV.", "check_against_measurements": {"summary": "This method failed its comparison with measurements on such contacts. Against 8 published barriers of cleanly laid or reacted contacts on bare 6H-SiC, it was 0.39 eV off (root mean square), and 0.18 eV too high on average. Seven more, on oxygen-covered 3C-SiC, were 0.71 eV too low. Over all 15, the difference between two contacts was 0.51 eV off, which is worse than the 0.41 eV of predicting none, and had the right sign in only 12 of 23 pairs that differ by 0.2 eV or more. Most compounds, and interface energies, are unchecked. The calculated gaps are 0.11 to 0.14 eV under the measured ones in Hara's thesis (Kyoto University). So these values are this method's, and aren't known to be a real contact's.", "properties": {}}, "notes": ["with one cell, the barrier is that of the arrangement found, and another search could give a different one", "on this polar face the barrier is rough, as the potential's slope in the semiconductor's middle is followed in a straight line to the face", "every interface is clean and at 0 K; the search lets the outer 3 to 4 Å of each crystal mix, which for a reactive metal can take up most or all of the contact, as that may be only 11 Å thick", "the search is short and can miss the lowest arrangement, and the barriers have no image lowering or band bending", "the k-mesh is shifted to leave out the zone's centre, so states at a band's very edge aren't sampled; a negative barrier means that the Fermi level lies in the band, and its size is rough", "VASP supplied the band edges' small steps from the k-mesh to the true extrema, and the spin–orbit shift", "the search could add or remove outer atoms, so the element that meets the contact needn't be the one that usually ends this face"], "electron_barrier_eV": 0.19, "hole_barrier_eV": 2.95, "hse06_band_gap_eV": 3.14, "interface_energy_J_per_m2": 1.34, "interface_energy_with_no_reservoir_J_per_m2": 2.03, "values_are": "means over the cells", "cells_without_a_result": 0, "barrier_standard_error_eV": 0.27, "barrier_standard_error_is": "from the 0.27 eV by which such a contact's cells usually scatter", "chemical_potentials_against_the_elements_eV": {"Si": -0.36, "C": -0.36, "Mo": -0.71, "P": -0.71}, "cells": [{"contact_face": "(0001)", "contact_strains_percent": [-4.9, -4.9], "area_angstrom2": 24.6, "formula": "C27Mo12P15Si27", "electron_barrier_eV": 0.19, "hole_barrier_eV": 2.95, "interface_energy_J_per_m2": 1.34, "rough_electron_barrier_at_the_opposite_face_eV": -0.13, "k_mesh": [6, 6, 1], "largest_force_eV_per_angstrom": 0.069, "relaxation_settled": true, "thickest_mixed_layer_angstrom": 0.0, "contact_atoms": 27, "contact_atoms_over_3.6_angstrom_from_the_semiconductors": 21, "structure_from_the_learned_potential": {"lattice_angstrom": [[0.0, 5.327, 0.0], [-4.614, -2.664, 0.0], [0.008, 1.777, 37.838]], "species": ["P", "P", "P", "Mo", "Mo", "Mo", "P", "P", "P", "C", "C", "C", "Si", "Si", "Si", "C", "C", "C", "Si", "Si", "Si", "C", "C", "C", "Si", "Si", "Si", "C", "C", "C", "Si", "Si", "Si", "C", "C", "C", "Si", "Si", "Si", "C", "C", "C", "Si", "Si", "Si", "C", "C", "C", "Si", "Si", "Si", "C", "C", "C", "Si", "Si", "Si", "C", "C", "C", "Si", "Si", "Si", "P", "P", "P", "Mo", "Mo", "Mo", "P", "P", "P", "Mo", "Mo", "Mo", "P", "P", "P", "Mo", "Mo", "Mo"], "cartesian_positions_angstrom": [[-1.54, 2.665, -15.409], [-4.616, -2.663, -15.409], [-3.078, 0.001, -15.409], [-1.54, 0.886, -13.753], [-3.078, 3.549, -13.753], [-4.616, 0.886, -13.753], [-3.078, -0.002, -12.209], [-4.616, 2.661, -12.209], [-1.54, 2.661, -12.209], [-1.537, 2.659, -10.39], [-3.075, -0.004, -10.39], [-4.613, 2.66, -10.39], [-3.075, 1.772, -9.74], [-4.613, -0.892, -9.74], [-1.537, 4.435, -9.74], [-3.076, 1.773, -7.882], [-4.614, -0.89, -7.881], [-1.538, 4.436, -7.881], [-1.538, 0.885, -7.23], [-3.076, 3.549, -7.23], [-4.614, 0.886, -7.23], [-1.536, 0.885, -5.353], [-3.076, -1.777, -5.353], [-4.612, 0.887, -5.354], [-4.613, -0.889, -4.715], [-1.537, 4.437, -4.715], [-3.074, 1.774, -4.715], [-4.614, -0.888, -2.836], [-1.538, 4.44, -2.836], [-3.076, 1.776, -2.836], [-3.076, 0.0, -2.205], [0.0, 0.0, -2.205], [-1.538, 2.664, -2.205], [-3.076, 0.0, -0.312], [0.0, 0.0, -0.312], [-1.538, 2.664, -0.312], [-4.614, -0.888, 0.312], [-1.538, 4.44, 0.312], [-3.076, 1.776, 0.312], [-4.614, -0.888, 2.199], [-1.538, 4.44, 2.199], [-3.076, 1.776, 2.199], [-1.538, 0.888, 2.83], [-3.076, -1.776, 2.83], [-4.614, 0.888, 2.83], [-1.537, 0.888, 4.733], [-3.077, -1.775, 4.733], [-4.613, 0.89, 4.733], [-4.614, -0.886, 5.342], [-1.538, 4.439, 5.343], [-3.074, 1.776, 5.344], [-4.612, -0.887, 7.25], [-1.537, 4.44, 7.25], [-3.075, 1.778, 7.251], [-3.075, 0.001, 7.854], [-1.536, 2.665, 7.855], [-4.613, 2.665, 7.856], [-3.075, 0.002, 9.784], [-1.537, 2.665, 9.784], [-4.613, 2.665, 9.785], [-3.074, 1.778, 10.375], [-1.537, 4.442, 10.375], [-4.612, -0.886, 10.375], [-1.534, 4.444, 12.646], [-4.609, -0.883, 12.646], [-3.072, 1.781, 12.646], [-3.072, 0.006, 14.231], [-4.61, 2.67, 14.231], [-1.534, 2.67, 14.231], [-3.072, 1.782, 15.869], [-4.609, -0.882, 15.869], [-1.534, 4.446, 15.869], [-4.609, 2.67, 17.507], [-1.533, 2.67, 17.507], [-3.071, 0.006, 17.507], [-3.07, 1.781, 19.15], [-4.608, -0.883, 19.15], [-1.532, 4.445, 19.15], [-4.608, 2.668, 20.803], [-1.532, 2.668, 20.803], [-3.07, 0.004, 20.803]]}, "structure_relaxed_in_r2scan": {"lattice_angstrom": [[0.0, 5.327, 0.0], [-4.614, -2.664, 0.0], [0.0, 1.781, 37.857]], "species": ["P", "P", "P", "Mo", "Mo", "Mo", "P", "P", "P", "C", "C", "C", "Si", "Si", "Si", "C", "C", "C", "Si", "Si", "Si", "C", "C", "C", "Si", "Si", "Si", "C", "C", "C", "Si", "Si", "Si", "C", "C", "C", "Si", "Si", "Si", "C", "C", "C", "Si", "Si", "Si", "C", "C", "C", "Si", "Si", "Si", "C", "C", "C", "Si", "Si", "Si", "C", "C", "C", "Si", "Si", "Si", "P", "P", "P", "Mo", "Mo", "Mo", "P", "P", "P", "Mo", "Mo", "Mo", "P", "P", "P", "Mo", "Mo", "Mo"], "cartesian_positions_angstrom": [[-1.54, 2.664, -15.43], [-4.616, -2.664, -15.43], [-3.078, 0.0, -15.43], [-1.538, 0.887, -13.767], [-3.076, 3.55, -13.767], [-4.614, 0.887, -13.767], [-3.075, -0.002, -12.22], [-4.613, 2.662, -12.22], [-1.537, 2.662, -12.22], [-1.535, 2.661, -10.385], [-3.073, -0.002, -10.385], [-4.611, 2.661, -10.386], [-3.073, 1.774, -9.757], [-4.611, -0.89, -9.757], [-1.536, 4.437, -9.757], [-3.074, 1.774, -7.876], [-4.612, -0.89, -7.876], [-1.536, 4.438, -7.876], [-1.536, 0.886, -7.241], [-3.074, 3.55, -7.241], [-4.612, 0.887, -7.241], [-1.54, 0.888, -5.35], [-3.078, -1.775, -5.35], [-4.616, 0.889, -5.35], [-4.616, -0.887, -4.722], [-1.54, 4.44, -4.722], [-3.077, 1.777, -4.722], [-4.614, -0.888, -2.836], [-1.538, 4.44, -2.836], [-3.076, 1.776, -2.836], [-3.076, 0.0, -2.205], [0.0, 0.0, -2.205], [-1.538, 2.664, -2.205], [-3.076, 0.0, -0.312], [0.0, 0.0, -0.312], [-1.538, 2.664, -0.312], [-4.614, -0.888, 0.312], [-1.538, 4.44, 0.312], [-3.076, 1.776, 0.312], [-4.614, -0.888, 2.199], [-1.538, 4.44, 2.199], [-3.076, 1.776, 2.199], [-1.538, 0.888, 2.83], [-3.076, -1.776, 2.83], [-4.614, 0.888, 2.83], [-1.537, 0.889, 4.724], [-3.076, -1.775, 4.724], [-4.614, 0.889, 4.724], [-4.613, -0.887, 5.35], [-1.538, 4.44, 5.35], [-3.076, 1.776, 5.35], [-4.613, -0.887, 7.239], [-1.537, 4.44, 7.238], [-3.075, 1.777, 7.238], [-3.075, 0.001, 7.871], [-1.537, 2.665, 7.871], [-4.613, 2.665, 7.871], [-3.075, 0.002, 9.766], [-1.537, 2.665, 9.766], [-4.613, 2.665, 9.766], [-3.075, 1.777, 10.386], [-1.537, 4.441, 10.386], [-4.613, -0.886, 10.386], [-1.539, 4.444, 12.624], [-4.615, -0.884, 12.624], [-3.077, 1.78, 12.623], [-3.077, 0.004, 14.217], [-4.615, 2.668, 14.217], [-1.539, 2.668, 14.217], [-3.078, 1.781, 15.859], [-4.616, -0.882, 15.859], [-1.54, 4.445, 15.859], [-4.612, 2.667, 17.51], [-1.536, 2.667, 17.51], [-3.074, 0.003, 17.51], [-3.075, 1.78, 19.146], [-4.613, -0.884, 19.146], [-1.538, 4.444, 19.146], [-4.612, 2.667, 20.783], [-1.536, 2.667, 20.783], [-3.074, 0.004, 20.783]]}}], "notes_on_the_results": {"notes": ["the search could add or remove atoms at the chemical potentials given, as if from a reservoir, and the interface energy includes what that gained; had the two crystals been their only source, with pure elements left over, the same cells would give 2.03 J/m², or less if those elements reacted in turn"]}, "run_times": ["structure search with the learned potential PET-MAD, 3 runs (81 to 173 atoms): 354 to 645 s each on 16 vCPUs (AMD EPYC, Intel Xeon).", "r²SCAN relaxation in our DFT code (81 atoms): 92 s on 16 vCPUs (Intel Xeon).", "r²SCAN single point in our DFT code (81 atoms): 114 s on 16 vCPUs (AMD EPYC)."]}